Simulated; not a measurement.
{"formula": "CuMg2GaS4", "space_group": "I-42m", "property": "lattice thermal conductivity", "of": {"temperature_K": 600}, "method": {"name": "the phonons' Boltzmann equation with three-phonon, four-phonon and isotope scattering, and wave-like tunnelling between branches, on forces from r²SCAN", "program": "The DFT code, phono3py 4.13 and FourPhonon 1.3, with our own scripts for the force constants", "known_error": "In our test of r²SCAN near 300 K on 7 crystals with such strongly damped phonons, it was typically a factor of 1.4 from the measured value, and mostly too low."}, "notes": ["The crystal is taken as perfectly ordered, and any mixing of its elements on one kind of site, as in a solid solution, would usually lower the conductivity, and greatly if their masses differ widely.", "The conductivity is a mean over directions, for the perfect lattice as it is at 0 K, whether or not that survives to this temperature.", "The force constants were fitted to the forces in 140 randomly displaced supercells, with Born charges found by perturbation theory with r²SCAN.", "The strongest bonds set the cubic forces' share, which says little of a loosely held atom.", "The carriers' medians are weighted by the heat that each mode carries, and that of the free path needn't be the product of the other two. These medians follow whichever modes still carry the heat, so more scattering can raise them.", "Branches are counted from the lowest at each wavevector.", "The phonons' mesh has 1,210 wavevectors, and a listed mode's share of the heat is that of all its equivalent wavevectors together. The modes nearest Γ also stand for the longer waves that the mesh misses, so their shares, and those of the lowest frequencies, depend on the mesh. The four-phonon rates are sampled at random, so the lifetime and share of a mode that is scattered mostly that way can be far off.", "Tunnelling between branches is in the conductivity, and is left out of the shares of the heat and of the medians.", "The grains' walls are taken to scatter every phonon. The values by axis within one grain have the bulk crystal's tunnelling.", "Wavevectors q are in the reciprocal axes of the conventional cell.", "The remaining notes are on the crystal's structure and ground state.", "r²SCAN puts Cu's and Ag's filled d levels too high, so such a compound's gap is typically 0.6 to 1.1 eV too narrow, and can close."], "caution": "Some of these results are doubtful; see the notes after them.", "values": {"conductivity_W_per_m_K": 3.0, "conductivity_by_axis_W_per_m_K": {"a": 3.1, "b": 3.1, "c": 2.7}, "isotopically_pure_conductivity_W_per_m_K": 3.0, "conductivity_in_100_nm_grains_W_per_m_K": 2.0, "conductivity_by_axis_within_one_100_nm_grain_W_per_m_K": {"a": 2.2, "b": 2.2, "c": 1.7}, "frequency_below_which_heat_is_carried_in_100_nm_grains_cm-1": {"50%": 52, "90%": 147}, "percent_of_heat_by_the_lowest_three_branches_in_100_nm_grains": 73, "lattice_thermal_diffusivity_mm2_per_s": 1.5, "isochoric_heat_capacity_MJ_per_m3_K": 1.95, "heat_carriers": {"median_free_path_nm": 45, "median_speed_km_per_s": 2.7, "median_lifetime_ps": 13, "percent_of_heat_capacity_that_carries_half_the_heat": 0.53}, "frequency_below_which_heat_is_carried_cm-1": {"50%": 41, "90%": 135}, "percent_of_heat_by_frequency_cm-1": {"0 to 20": 18, "20 to 40": 30, "40 to 60": 26, "60 to 80": 8, "80 to 100": 1, "100 to 120": 3, "120 to 140": 5, "140 to 160": 4, "over 160": 5}, "percent_of_heat_by_branch": {"1": 40, "2": 28, "3": 14, "4": 1, "5": 1, "6": 1, "7 to 24": 16}, "modes_that_carry_the_most_heat": [{"branch": 1, "at": "q = (1/11, 0, 0)", "equivalent_wavevectors": 4, "frequency_cm-1": 18, "speed_km_per_s": 3.1, "lifetime_ps": 110, "percent_of_heat": 5.8}, {"branch": 3, "at": "q = (1/11, 0, 0)", "equivalent_wavevectors": 4, "frequency_cm-1": 29, "speed_km_per_s": 5.2, "lifetime_ps": 27, "percent_of_heat": 4.0}, {"branch": 1, "at": "q = (1/11, 0, 1/5)", "equivalent_wavevectors": 8, "frequency_cm-1": 19, "speed_km_per_s": 2.3, "lifetime_ps": 57, "percent_of_heat": 3.1}, {"branch": 2, "at": "q = (1/11, 0, 1/5)", "equivalent_wavevectors": 8, "frequency_cm-1": 30, "speed_km_per_s": 3.4, "lifetime_ps": 26, "percent_of_heat": 3.0}, {"branch": 2, "at": "q = (1/11, 0, 0)", "equivalent_wavevectors": 4, "frequency_cm-1": 19, "speed_km_per_s": 3.4, "lifetime_ps": 45, "percent_of_heat": 2.7}, {"branch": 3, "at": "q = (1/11, 0, 1/5)", "equivalent_wavevectors": 8, "frequency_cm-1": 47, "speed_km_per_s": 5.2, "lifetime_ps": 9.9, "percent_of_heat": 2.7}, {"branch": 3, "at": "q = (0, 0, 1/5)", "equivalent_wavevectors": 2, "frequency_cm-1": 34, "speed_km_per_s": 5.4, "lifetime_ps": 27, "percent_of_heat": 2.5}, {"branch": 1, "at": "q = (1/11, 1/11, 1/5)", "equivalent_wavevectors": 8, "frequency_cm-1": 24, "speed_km_per_s": 2.5, "lifetime_ps": 44, "percent_of_heat": 2.4}], "heat_capacity_weighted_anharmonic_linewidth_percent_of_frequency": 5.3, "cubic_forces_at_classical_thermal_displacements_percent_of_harmonic": 29, "four_phonon_percent_of_heat_carrying_phonons_scattering": 24, "tunnelling_percent_of_conductivity": 10}, "structure": {"cell": {"a": 5.494, "c": 10.919}, "sites": [["Cu", "2a", 0, 0, 0], ["Mg", "4d", 0, 0.5, 0.25], ["Ga", "2b", 0, 0, 0.5], ["S", "8i", 0.2464, 0.2464, 0.384]], "relaxed_in": "r²SCAN", "starting_structure": "a calculated one, made by putting other elements into a structure from the Materials Project or the Crystallography Open Database and relaxing it with the learned potential PET-OMat"}, "ground_state": {"method": "r²SCAN", "program": "dft", "energy_above_hull_meV_per_atom": 38, "magnetic_order": "none"}, "notes_on_the_results": {"notes": ["The conductivity would be 30% higher without four-phonon scattering, and unchanged in the relaxation-time approximation.", "Our own correction for the longest sound waves, which phono3py's mesh samples poorly, gives 13% of the conductivity.", "Tunnelling isn't calculated again for the mean values without four-phonon scattering, with one isotope of each element and in grains, but is held at 0.28 W/(m K).", "By the fitted force constants, the lowest optical mode at Γ is 88 cm⁻¹, moving the atoms mostly along c, with 66% of its kinetic energy on Cu and 24% on Ga; and the lowest mode of the waves that double the cell, at the zone-boundary point q = (0, 0, 1), is 64 cm⁻¹, moving the atoms mostly perpendicular to c, with 50% of its kinetic energy on Cu, 25% on S and 22% on Ga.", "At 600 K its phonons are strongly damped. Heat then also shifts their frequencies, which is left out, and can change the value by a third or more.", "A separate calculation of its harmonic spectrum, by frozen waves, found no imaginary mode at its own wavevectors."]}, "run_times": {"this_property": ["Drawing of randomly displaced supercells: 1 s on 4 vCPUs (Intel Xeon).", "r²SCAN single point, 68 runs: from 6 s (40 atoms, 9 k-points) to 19 s (40 atoms, 24 k-points) on 16 vCPUs (AMD EPYC), summing to 12 min.", "r²SCAN single point, 76 runs: from 13 s (24 atoms, 9 k-points) to 31 s (32 atoms, 12 k-points) on 4 vCPUs (AMD EPYC), summing to 28 min.", "r²SCAN DFPT permittivity and Born charges with their ground state (8 atoms, 5×5×5 k-mesh, further k-points of its own for the field's response): 11 s on 16 vCPUs (AMD EPYC).", "phono3py and FourPhonon, phonon Boltzmann transport with three-phonon scattering and randomly sampled four-phonon processes, after a fit of force constants to given forces (8 atoms, 1,210 three-phonon q-points): 2.4 min on 16 vCPUs (Intel Xeon).", "Together these used 5.9 vCPU-hours."]}}